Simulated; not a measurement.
{"formula": "LaAu2ZnGe", "space_group": "I-4m2", "property": "Mössbauer parameters", "of": {"nucleus": "197Au"}, "method": {"name": "r²SCAN", "program": "dft", "known_error": "Those of linear gold(I) were 11 to 38% too small, and those of square-planar gold(III) up to 1.9 mm/s off, most of all where the measured one is near zero."}, "notes": ["Spin–orbit coupling is left out, which can move the gradients at and beside Au. In our tests it moved some heavy elements' by next to nothing, and Bi's in Bi₂Se₃ by over half.", "The line was fitted to shifts from −1.47 to +2.45 mm/s, so one outside that range may be further off."], "values": {"sites": {"Au": {"isomer_shift_mm_per_s": null, "quadrupole_splitting_mm_per_s": 1.24, "Vzz_1e21_V_per_m2": 11.6, "asymmetry": 0.17, "Vzz_axis": "at right angles to c"}}}, "structure": {"cell": {"a": 4.42, "c": 10.748}, "sites": [["La", "2a", 0, 0, 0], ["Au", "4e", 0, 0, 0.3733], ["Zn", "2c", 0, 0.5, 0.25], ["Ge", "2d", 0, 0.5, 0.75]], "relaxed_in": "r²SCAN", "starting_structure": "a calculated one from the Open Quantum Materials Database"}, "ground_state": {"method": "r²SCAN", "program": "dft", "energy_above_hull_meV_per_atom": 57, "magnetic_order": "none"}, "notes_on_the_results": {"notes": ["The parameters are for atoms at rest. Velocities are for the γ ray of 77.3 keV. The splitting has the sign of eQVzz, for the ground level's tabulated quadrupole moment Q of +547 mb (Stone, IAEA, INDC(NDS)-0833, 2021).", "At Au the isomer shift comes out as +4.23 mm/s.", "By Löwdin's projections in the DFT code, Au's d orbitals hold 9.61 electrons, and dxy + dx²−y² − (dxz + dyz)/2 − dz² is −0.01, with z along the axis of Vzz. These counts move charge from anions to cations, so they compare only between sites with like neighbours, and to about 0.03 electron. A positive imbalance makes Vzz more positive, but uneven p orbitals, which aren't counted, often outweigh it.", "The isomer shift is against a source in Pt, from the density at the nucleus by a straight line that is fitted to the measured shifts of 12 sites. It misses those by nearly a fifth of their range, so the shift isn't given as a value."]}, "run_times": {"this_property": ["r²SCAN single point with electric field gradients (5 atoms, 4,000 k-points): 96 s on 4 vCPUs (Intel Xeon).", "r²SCAN single point with electric field gradients on a coarser k-mesh as a check (5 atoms, 1,728 k-points): 36 s on 4 vCPUs (Intel Xeon).", "r²SCAN single point (5 atoms, 864 k-points): 14 s on 4 vCPUs (AMD EPYC).", "Together these used 9.7 vCPU-minutes."]}}